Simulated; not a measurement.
{"film": "amorphous SnO₂", "guest": "Ag", "charge": "+2", "method": "Plane-wave PAW DFT in our DFT code, at Γ, in fixed periodic cells with one added atom of the guest. Many starts were proposed by a learned potential, and r²SCAN found every structure here, with a cutoff of 330 eV, coarse grids and a held total spin. Energies are single points at those structures, with a free spin and the program's search for lower electronic states, in r²SCAN, r²SCAN+rVV10 and PBEsol at 570 eV, and in HSE06 and DD-PBE0 at 510 eV. (The cutoffs are smooth, and the program's warnings quote their upper ends, 10% higher.) Another method may prefer another site, spin or path than r²SCAN's. DD-PBE0 is PBE0 with 1/ε∞ of exact exchange, here 0.23. A full shell with a wide gap was tested for a magnetic state only in r²SCAN. There is no spin–orbit coupling, and no thermal or zero-point term. A cell's highest filled and lowest empty Kohn–Sham levels are given where they lie at the guest, shifted for its images, which can put them outside the gap.", "cells": "The film is modelled by 6 periodic cells, with no surface, which were chosen from 8 for a low energy and a wide gap. First the learned potential PET-MAD-S 1.6 quenched them from the melt at a median rate of about 60 K/ps, with springs to keep hot anions from pairing. r²SCAN, in an earlier build of our DFT code, then aged each by keeping whichever of over 100 local disturbances lowered it, and r²SCAN+rVV10 relaxed it to zero stress. This record uses 2 of them.", "check_against_measurements": "This film and charge haven't been checked. In the method's main check, which it missed, singly charged ions' barriers in SiO₂ and As₂Se₃ were about a quarter too low. Six looser comparisons were from 56% too low to 31% too high, and four disputed or doubtful measurements were missed by factors of 2 to 9.", "known_errors": "Cells' barriers scatter by a median 21% of their mean. A missed chain leaves a barrier too high, and a missed site too low. Searched twice as hard from another seed, 11 barriers under 2.8 eV moved by a mean of 7% (37% at worst). Higher ones are usually too high: 11 moved by a mean of 12% (39% at worst), mostly downwards. The RPA, at r²SCAN's structures, differed from 113 full shells' barriers by a mean of 4%, and VASP's r²SCAN from 14 barriers by 1%. In cells four times as large, 9 barriers at charge +1 moved by a mean of 1.4%, and 3 other saddles weren't found again. Real films have rarer and deeper traps, and other defects, than a few small cells do.", "film_alone": {"atoms_in_a_cell": {"O": 70, "Sn": 35}, "density_g_per_cm3": 6.86, "r²SCAN_permittivity_at_Γ_as_a_median_of_three_cells": {"static": 14.66, "optical": 4.26}, "gap_at_Γ_eV": {"r²SCAN": 1.22, "r²SCAN+rVV10": 1.19, "PBEsol": 0.62, "HSE06": 2.26, "DD-PBE0": 2.8}}, "definitions": "A cell's barrier is the highest top on the lowest chain of hops found that takes the guest from its lowest site to a site at least 10 Å away, and counts from the lowest site. The search, in r²SCAN, pulled the guest from the low sites in many directions, ran elastic bands between some of them, converged the saddles that mattered, and relaxed to both sides of each. The other methods were run only at the first site and r²SCAN's one or two highest tops, so they can miss their own highest. It's that atom's own barrier, with no field and no other defect. The charge is the whole cell's, and the barrier has no correction for its images. The film's strain energy is that of its atoms as they stand, with the guest taken away, over the untouched film. Its lasting change compares the last site with the first, each emptied and relaxed. Two of the film's atoms count as bonded up to 0.33 Å over their covalent radii's sum, unless both are Si, Ge, B or P and they share two or more N, O or C neighbours. A bond is listed as broken or made only if their distance also changes by over 0.5 Å, and a metal's contacts with metals, Si or Ge aren't listed.", "this_charge's_mean_energy_over_the_stablest_at_mid-gap_eV": {"r²SCAN": 0.0, "HSE06": 0.0}, "methods_spread_percent_of_r²SCAN's": 7, "methods_agree_on_the_cells'_order": true, "rates": {"about": "log₁₀ of the rate a second of such a move, from each method's mean barrier, with an assumed prefactor of 10¹³ a second, no field, and the film and the charge unchanged. An error of 0.2 eV is 1.5 powers of ten at 400 °C.", "100 °C": {"r²SCAN": -26.2, "r²SCAN+rVV10": -26.2, "PBEsol": -23.5, "HSE06": -25.5, "DD-PBE0": -25.8, "r²SCAN's_slowest_and_fastest_cells": [-31.6, -20.8]}, "400 °C": {"r²SCAN": -8.7, "r²SCAN+rVV10": -8.7, "PBEsol": -7.2, "HSE06": -8.3, "DD-PBE0": -8.5, "r²SCAN's_slowest_and_fastest_cells": [-11.7, -5.7]}}, "by_cell": {"cell 1": {"search": "11 paths that a learned potential proposed, 246 pulls and 16 bands met 116 sites and 39 converged saddles, in 8,828 force calls, of which the last 4,005 gained little or nothing.", "r²SCAN": {"lowest_site": {"film's_bonds_changed": {"broken": {"Sn–O": 3}, "made": {"Sn–O": 5}}, "neighbours_Å": "O 2.01, O 2.01, O 2.28, O 2.46", "guest's_Bader_charge_e": 1.04, "cell's_moment_μB": 1.0, "guest's_Hirshfeld_moment_μB": 0.47, "highest_filled_level": {"over_the_film's_valence_edge_eV": -0.14, "share_on_the_guest": 0.35}, "lowest_empty_level": {"over_the_film's_valence_edge_eV": 0.66, "share_on_the_guest": 0.34}, "film's_strain_energy_eV": 2.74, "atoms_within_3.6_Å_of_the_guest_xyz": "O -0.44 -1.96 0.08; O 0.51 1.88 -0.49; O -1.07 0.06 -2.01; O -1.45 1.22 1.57; Sn -0.63 2.26 -2.13; O 0.99 1.09 2.86; O -3.18 -0.64 -0.04; O 2.23 -1.29 2.03; O 2.88 -0.70 -1.43; O -0.10 -1.64 2.88; O -2.41 1.95 -1.21; Sn 0.79 -2.90 1.45; O 2.15 -2.72 -0.05; Sn -2.29 -2.71 0.19"}, "highest_top": {"distance_from_the_lowest_site_Å": 6.4, "film's_bonds_changed_since_then": {"broken": {"Sn–O": 10}, "made": {"Sn–O": 5}}, "neighbours_Å": "O 2.05, O 2.06, O 2.24, O 2.34, Sn 2.62, O 2.64", "guest's_Bader_charge_e": 0.89, "cell's_moment_μB": 1.0, "guest's_Hirshfeld_moment_μB": 0.34, "highest_filled_level": {"over_the_film's_valence_edge_eV": -0.28, "share_on_the_guest": 0.26}, "lowest_empty_level": {"over_the_film's_valence_edge_eV": 0.57, "share_on_the_guest": 0.34}, "film's_strain_energy_eV": 4.06, "atoms_within_3.6_Å_of_the_guest_xyz": "O -0.69 -0.20 -1.91; O -1.28 1.25 1.01; O 1.96 -0.01 -1.08; O 0.27 -1.07 2.06; Sn 2.04 -0.35 1.61; O 0.39 -2.60 -0.09; Sn -0.89 -2.38 -1.63; O -2.51 -1.65 -0.38; Sn 1.07 0.06 -2.95; O 2.11 1.53 1.92; O -0.45 2.72 -1.78; Sn -1.79 2.76 -0.24; O -2.42 -0.66 2.36; O 3.05 -1.70 0.68; O 0.71 -2.09 -2.79"}, "hops": [{"top_eV": 1.3, "neighbours_at_the_top_Å": "O 2.00, O 2.08, O 2.14, O 2.45", "next_site_eV": 0.02, "neighbours_there_Å": "O 2.03, O 2.15, O 2.25, O 2.37, O 2.50, O 2.54", "guest_moves_Å": 2.9, "film's_largest_move_Å": 2.8, "lesser_sites_passed": 6}, {"top_eV": 1.41, "neighbours_at_the_top_Å": "O 2.06, O 2.09, O 2.20, O 2.48, O 2.54", "next_site_eV": 0.36, "neighbours_there_Å": "O 2.08, O 2.13, O 2.16, O 2.18, O 2.46", "guest_moves_Å": 2.7, "film's_largest_move_Å": 1.0}, {"top_eV": 2.24, "neighbours_at_the_top_Å": "O 1.98, O 1.99, O 2.31, O 2.35, O 2.69", "next_site_eV": 0.45, "neighbours_there_Å": "O 2.05, O 2.10, O 2.33, O 2.34, O 2.47", "guest_moves_Å": 3.7, "film's_largest_move_Å": 0.6, "lesser_sites_passed": 2}, {"top_eV": 1.39, "neighbours_at_the_top_Å": "O 1.98, O 2.14, O 2.29, O 2.38, O 2.66", "next_site_eV": 0.59, "neighbours_there_Å": "O 2.09, O 2.12, O 2.13, O 2.14, O 2.65, Sn 2.84", "guest_moves_Å": 2.4, "film's_largest_move_Å": 1.1, "lesser_sites_passed": 2}, {"top_eV": 2.5, "neighbours_at_the_top_Å": "O 2.05, O 2.06, O 2.24, O 2.34, Sn 2.62, O 2.64", "next_site_eV": 1.04, "neighbours_there_Å": "O 1.99, O 2.07, O 2.28, O 2.35, O 2.55", "guest_moves_Å": 4.9, "film's_largest_move_Å": 1.0, "lesser_sites_passed": 7}, {"top_eV": 1.41, "neighbours_at_the_top_Å": "O 1.99, O 2.24, O 2.25, O 2.59, Sn 2.67, O 2.69", "next_site_eV": 1.0, "neighbours_there_Å": "O 1.97, O 2.21, O 2.33, O 2.49", "guest_moves_Å": 1.8, "film's_largest_move_Å": 0.9, "lesser_sites_passed": 1}], "film's_bonds_changed_at_the_end": {"broken": {"Sn–O": 10}, "made": {"Sn–O": 5}}, "lasting_change_in_the_film_eV": -1.01}}, "cell 2": {"search": "14 paths that a learned potential proposed, 840 pulls and 33 bands met 306 sites and 110 converged saddles, in 31,966 force calls, of which the last 4,542 gained little or nothing. It had gone on from a lower site that was found after it first ended.", "r²SCAN": {"lowest_site": {"film's_bonds_changed": {"broken": {"Sn–O": 22}, "made": {"Sn–O": 21}}, "neighbours_Å": "O 2.08, O 2.11, O 2.13, O 2.31, O 2.32", "guest's_Bader_charge_e": 1.01, "cell's_moment_μB": 1.0, "guest's_Hirshfeld_moment_μB": 0.45, "highest_filled_level": {"over_the_film's_valence_edge_eV": 0.29, "share_on_the_guest": 0.37}, "film's_strain_energy_eV": 1.88, "atoms_within_3.6_Å_of_the_guest_xyz": "O -0.30 -1.58 -1.32; O 0.37 1.65 1.27; O -1.27 0.92 -1.44; O 1.73 -1.45 0.49; O -0.65 -1.34 1.78; O 0.89 2.27 -1.64; O -2.88 -0.89 -0.04; Sn 0.64 -3.10 -0.39; Sn 3.14 -0.38 -0.50; O -2.46 1.14 1.72; Sn -3.00 1.13 -0.36; Sn -1.67 -0.81 -2.74; Sn 1.44 2.98 0.24; O 2.99 1.54 -0.15; O 2.37 -0.43 -2.37; Sn 1.04 -2.03 2.55; Sn -0.90 1.97 2.82"}, "highest_top": {"distance_from_the_lowest_site_Å": 10.2, "film's_bonds_changed_since_then": {"broken": {"Sn–O": 21}, "made": {"Sn–O": 22}}, "neighbours_Å": "O 2.04, O 2.06, O 2.46, O 2.55, Sn 2.78", "guest's_Bader_charge_e": 0.58, "cell's_moment_μB": 1.0, "highest_filled_level": {"over_the_film's_valence_edge_eV": -0.3, "share_on_the_guest": 0.31}, "film's_strain_energy_eV": 2.19, "atoms_within_3.6_Å_of_the_guest_xyz": "O 0.78 -1.39 -1.27; O -0.91 1.44 1.16; O 1.75 0.19 1.71; O 0.26 1.78 -1.81; O -1.24 -2.25 0.90; Sn -1.58 2.14 -0.72; Sn -1.75 -0.56 2.09; Sn 2.59 -1.12 -0.25; O 2.84 0.76 -0.77; O 1.67 -2.32 1.09; Sn -0.03 0.12 -3.07; O -1.99 0.91 -2.23; Sn 0.73 1.85 2.45; O -3.08 0.17 0.75; Sn 0.36 -3.17 -0.21; O -0.21 -0.13 3.35"}, "hops": [{"top_eV": 2.1, "neighbours_at_the_top_Å": "O 2.02, O 2.14, O 2.23, O 2.28, O 2.33", "next_site_eV": 1.37, "neighbours_there_Å": "O 2.05, O 2.07, O 2.14, O 2.49, O 2.57", "guest_moves_Å": 0.9, "film's_largest_move_Å": 2.1, "lesser_sites_passed": 2}, {"top_eV": 2.36, "neighbours_at_the_top_Å": "O 2.02, O 2.02, O 2.11, O 2.49, O 2.67", "next_site_eV": 1.32, "neighbours_there_Å": "O 2.06, O 2.06, O 2.10, O 2.21, O 2.44", "guest_moves_Å": 1.9, "film's_largest_move_Å": 1.8, "lesser_sites_passed": 1}, {"top_eV": 2.85, "neighbours_at_the_top_Å": "O 2.10, O 2.13, O 2.17, O 2.31, O 2.40, O 2.57, O 2.69", "next_site_eV": 2.28, "neighbours_there_Å": "O 2.01, O 2.04, O 2.12, O 2.16", "guest_moves_Å": 3.8, "film's_largest_move_Å": 2.0, "lesser_sites_passed": 7}, {"top_eV": 3.09, "neighbours_at_the_top_Å": "O 2.06, O 2.09, O 2.09, O 2.12", "next_site_eV": 0.68, "neighbours_there_Å": "O 1.92, O 1.95, O 1.99, O 2.00", "guest_moves_Å": 2.4, "film's_largest_move_Å": 1.8, "lesser_sites_passed": 4}, {"top_eV": 2.2, "neighbours_at_the_top_Å": "O 2.02, O 2.13, O 2.16, O 2.24, O 2.58, O 2.64", "next_site_eV": 1.66, "neighbours_there_Å": "O 2.10, O 2.11, O 2.18, O 2.18, O 2.45, O 2.57", "guest_moves_Å": 4.1, "film's_largest_move_Å": 1.3, "lesser_sites_passed": 2}, {"neighbours_at_the_top_Å": "O 2.04, O 2.06, O 2.46, O 2.55, Sn 2.78", "next_site_eV": 2.13, "neighbours_there_Å": "O 2.10, O 2.11, O 2.12, O 2.12, O 2.40", "guest_moves_Å": 3.7, "film's_largest_move_Å": 1.2, "lesser_sites_passed": 3}], "film's_bonds_changed_at_the_end": {"broken": {"Sn–O": 22}, "made": {"Sn–O": 22}}, "lasting_change_in_the_film_eV": -1.01}}}, "doubts": ["Some of these results are doubtful; see the notes after them."], "notes_on_the_results": {"doubts": ["At the highest top in cell 2, in r²SCAN, r²SCAN+rVV10, PBEsol, HSE06 and DD-PBE0, much of the spin lies in the film, away from the guest."]}, "run_times": ["further relaxations at one charge, in r²SCAN at the searches' cutoff, in our DFT code, 2 runs (106 atoms): 91 to 102 s each on one H100.", "a stretch of the search for hops, in r²SCAN at the searches' cutoff, in our DFT code, 7 runs (106 atoms): 614 to 1,894 s each on one H100.", "searches for saddles and their ends with a learned potential, and not DFT, 6 runs (106 atoms): 276 to 540 s each on one shared H100.", "saddles from proposed paths, in r²SCAN at the searches' cutoff, in our DFT code, 3 runs (106 atoms): 223 to 309 s each on one H100.", "bands that could complete a lower chain, in r²SCAN at the searches' cutoff, in our DFT code, 4 runs (106 atoms): 41 to 87 s each on one H100.", "single points in r²SCAN, with the search for lower states, in our DFT code, 9 runs (105 to 106 atoms): 52 to 749 s each on 8 vCPUs (AMD EPYC 9755).", "single points in r²SCAN, then r²SCAN+rVV10, then PBEsol, with the search for lower states, in our DFT code, 4 runs (106 atoms): 219 to 333 s each on 8 vCPUs (AMD EPYC 9755).", "single points in HSE06, then DD-PBE0, with the search for lower states, in our DFT code, 4 runs (106 atoms): 25 to 30 s each on one H100.", "relaxations of the film with the guest taken out, in r²SCAN at the searches' cutoff, in our DFT code, 3 runs (105 atoms): 116 to 298 s each on 4 vCPUs (AMD EPYC 9755)."]}